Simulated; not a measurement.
{"series": "Hf on C's site in different crystals", "what_changes": "the host, in order of its band gap", "about": "These values are gathered from the members' own records, and the series may have further members that aren't given here. A pair of members is compared in the methods that have both. The methods disagree on it if two put it in opposite orders, each by more than any stated margin, and it's otherwise too close to tell if one is within that margin. Signs are counted likewise. A percentage is null where the mean size is within the margin. Agreement between methods doesn't show that they're right.", "quantities": [{"quantity": "the donor level, at which it stops being positive, in eV below the conduction-band bottom", "methods_and_checks": ["Each member is one guest atom in a supercell at one k-point, corrected for the cell's size, and usually by a larger cell in r²SCAN, which in narrow gaps has four. With VASP its structures were searched for in PBEsol and relaxed in r²SCAN, with rVV10 where that is named. The hybrids HSE06 and DD-RSH-CAM, in our DFT code, start mainly from those and from each other's, and r²SCAN's levels are set against HSE06's band edges, so the three aren't independent. Spin–orbit coupling is left out. Where an element has several sites, members may be on different ones. A value that isn't settled is left out, and the members' own records have further doubts. On 104 measured levels r²SCAN was 14% of the gap off on average, which passed our mark. It missed on 3d metals on a site and in Ge. On 105 measured levels HSE06 was 13% of the gap off on average, which passed our mark. It missed on 3d metals on a site, on interstitials and in Ge. On 98 measured levels DD-RSH-CAM was 16% of the gap off on average, which passed our mark. It missed on 3d metals on a site, on interstitials, in Ge, on single acceptors, on interstitial hydrogen and on 3d metals. The tests of the method as it's run here weren't blind: the calculation, and our rules for which values count, were refined after results on those cases had been seen, though nothing was fitted to them. In earlier blind tests against measurement, all three passed our mark on hydrogen and missed it on single donors, and r²SCAN passed it on 3d metals and missed it on single acceptors. A level in the gap is never negative, so the tally of signs says nothing here."], "members": [{"member": "SiC (F-43m)", "r²SCAN": 0.41, "HSE06": 0.52, "DD-RSH-CAM": 0.64}, {"member": "SiC (P6_3mc)", "r²SCAN": 0.76, "HSE06": 0.84, "DD-RSH-CAM": 0.92}, {"member": "C (Fd-3m)", "r²SCAN": 4.57, "HSE06": 4.8, "DD-RSH-CAM": 4.86}, {"member": "Si2CN4 (Aea2)", "r²SCAN": 3.7, "HSE06": 3.86, "DD-RSH-CAM": 4.55}], "agreement": {"margin": 0.05, "all methods": {"on_each_member's_sign": {"agree": 4, "disagree": 0}, "on_each_pair's_order": {"agree": 6, "disagree": 0}}, "HSE06 against r²SCAN": {"on_each_member's_sign": {"agree": 4, "disagree": 0}, "on_each_pair's_order": {"agree": 6, "disagree": 0}, "mean_difference": 0.145, "mean_absolute_difference_as_percent_of_the_mean_size": 6.1, "mean_absolute_difference_in_changes_between_members_as_percent_of_their_mean_size": 3.2}, "DD-RSH-CAM against r²SCAN": {"on_each_member's_sign": {"agree": 4, "disagree": 0}, "on_each_pair's_order": {"agree": 6, "disagree": 0}, "mean_difference": 0.382, "mean_absolute_difference_as_percent_of_the_mean_size": 16.2, "mean_absolute_difference_in_changes_between_members_as_percent_of_their_mean_size": 13.8}}}, {"quantity": "the acceptor level, at which it turns negative, in eV above the valence-band top", "methods_and_checks": ["Each member is one guest atom in a supercell at one k-point, corrected for the cell's size, and usually by a larger cell in r²SCAN, which in narrow gaps has four. With VASP its structures were searched for in PBEsol and relaxed in r²SCAN, with rVV10 where that is named. The hybrids HSE06 and DD-RSH-CAM, in our DFT code, start mainly from those and from each other's, and r²SCAN's levels are set against HSE06's band edges, so the three aren't independent. Spin–orbit coupling is left out. Where an element has several sites, members may be on different ones. A value that isn't settled is left out, and the members' own records have further doubts. On 104 measured levels r²SCAN was 14% of the gap off on average, which passed our mark. It missed on 3d metals on a site and in Ge. On 105 measured levels HSE06 was 13% of the gap off on average, which passed our mark. It missed on 3d metals on a site, on interstitials and in Ge. On 98 measured levels DD-RSH-CAM was 16% of the gap off on average, which passed our mark. It missed on 3d metals on a site, on interstitials, in Ge, on single acceptors, on interstitial hydrogen and on 3d metals. The tests of the method as it's run here weren't blind: the calculation, and our rules for which values count, were refined after results on those cases had been seen, though nothing was fitted to them. In earlier blind tests against measurement, all three passed our mark on hydrogen and missed it on single donors, and r²SCAN passed it on 3d metals and missed it on single acceptors. A level in the gap is never negative, so the tally of signs says nothing here."], "members": [{"member": "SiC (F-43m)", "note": "None was found in each method."}, {"member": "SiC (P6_3mc)", "r²SCAN": 3.01, "HSE06": 2.96, "DD-RSH-CAM": 3.05}, {"member": "C (Fd-3m)", "r²SCAN": 4.93, "HSE06": 4.93, "DD-RSH-CAM": 5.08}], "agreement": {"margin": 0.05, "all methods": {"on_each_member's_sign": {"agree": 2, "disagree": 0}, "on_each_pair's_order": {"agree": 1, "disagree": 0}}, "HSE06 against r²SCAN": {"on_each_member's_sign": {"agree": 2, "disagree": 0}, "on_each_pair's_order": {"agree": 1, "disagree": 0}, "mean_difference": -0.025, "mean_absolute_difference_as_percent_of_the_mean_size": 0.6, "mean_absolute_difference_in_changes_between_members_as_percent_of_their_mean_size": 2.6}, "DD-RSH-CAM against r²SCAN": {"on_each_member's_sign": {"agree": 2, "disagree": 0}, "on_each_pair's_order": {"agree": 1, "disagree": 0}, "mean_difference": 0.095, "mean_absolute_difference_as_percent_of_the_mean_size": 2.4, "mean_absolute_difference_in_changes_between_members_as_percent_of_their_mean_size": 5.7}}}, {"quantity": "formation energy from the elements at 0 K, with the Fermi level in mid-gap, in eV", "methods_and_checks": ["The guest comes from its element at 0 K, and any atom that it replaces returns to its own, so no compound limits their chemical potentials. The Fermi level is in the middle of HSE06's gap, and each method has its own lowest charge there. The elements have r²SCAN's structures and magnetic orders in each method, but for weak moments and moves worth under 0.05 eV, and any change that r²SCAN found in a larger supercell is added in each. Unless it's noted otherwise, the r²SCAN and rev-vdW-DF2 values are VASP's, shifted by our DFT code's difference from it on single points in r²SCAN. The HSE06 value comes from the same code and supercells as its levels, with no dispersion forces. The rev-vdW-DF2 value comes from single points in VASP on r²SCAN's structures and spins, at each charge within 0.5 eV of the lowest in r²SCAN. HSE06's and rev-vdW-DF2's formation energies haven't been checked against measurements."], "members": [{"member": "SiC (F-43m)", "note": "HSE06's value rests on elemental Hf, and a hybrid is poorly suited to a metal with partly filled d bands.", "r²SCAN": 8.15, "HSE06": 8.28, "rev-vdW-DF2": 7.95}, {"member": "SiC (P6_3mc)", "note": "HSE06's value rests on elemental Hf, and a hybrid is poorly suited to a metal with partly filled d bands.", "r²SCAN": 8.66, "HSE06": 8.74, "rev-vdW-DF2": 8.44}, {"member": "C (Fd-3m)", "note": "HSE06's value rests on elemental Hf, and a hybrid is poorly suited to a metal with partly filled d bands.", "r²SCAN": 13.15, "HSE06": 13.36, "rev-vdW-DF2": 13.2}, {"member": "Si2CN4 (Aea2)", "r²SCAN": -0.05, "rev-vdW-DF2": -0.04}], "agreement": {"margin": 0.1, "all methods": {"on_each_member's_sign": {"agree": 3, "disagree": 0, "too_close_to_tell": 1}, "on_each_pair's_order": {"agree": 6, "disagree": 0}}, "rev-vdW-DF2 against r²SCAN": {"on_each_member's_sign": {"agree": 3, "disagree": 0, "too_close_to_tell": 1}, "on_each_pair's_order": {"agree": 6, "disagree": 0}, "mean_difference": -0.09, "mean_absolute_difference_as_percent_of_the_mean_size": 1.6, "mean_absolute_difference_in_changes_between_members_as_percent_of_their_mean_size": 2.5}, "HSE06 against r²SCAN": {"on_each_member's_sign": {"agree": 3, "disagree": 0}, "on_each_pair's_order": {"agree": 3, "disagree": 0}, "mean_difference": 0.14, "mean_absolute_difference_as_percent_of_the_mean_size": 1.4, "mean_absolute_difference_in_changes_between_members_as_percent_of_their_mean_size": 2.6}}}]}